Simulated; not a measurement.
{"formula": "BaAuSb", "space_group": "P-6m2", "property": "optical response and colour of a metal", "method": {"name": "r²SCAN+rVV10", "program": "dft", "known_error": "In our tests on 21 metals, its reflectance near 633 nm missed the measured one by 4 percentage points in the median, but by 19 to 28 in copper, TiN and AuAl₂, and in an earlier test by 38 in VN."}, "notes": ["The spectrum is that of independent particles, without local fields or spin–orbit coupling. The free electrons' damping isn't calculated, but taken as 0.1 eV. The transitions between bands are smeared by 0.1 eV, and their lifetimes, which would smooth peaks and dips, are left out.", "A reflectance is a flat surface's at normal incidence, and the colour is that of its mirror reflection in daylight. They and ε are means over polarisations. The film is free-standing and has that mean ε, and the sunlight is AM1.5G. The sphere is far smaller than the wavelength, and a value for a range is a mean over photon energy. The dip is the lowest clear local minimum from 390 to 750 nm, and its place is only rough.", "r²SCAN+rVV10 puts the filled d bands of Au too high, so any transitions from them begin too low, in a true metal by some tenths of an eV.", "The lowest plasmon is taken as the first energy at which ε₁ rises through zero with an ε₂ under 2, or under 5 if that zero is sharp. The strongest peak of energy loss can lie far higher. Over 8 eV ε₁ often grazes zero, so the plasmon can be many eV wide, and another zero could have counted. Its energy hasn't been tested against measurement."], "structure": {"cell": {"a": 4.741, "c": 4.744}, "sites": [["Ba", "1a", 0, 0, 0], ["Au", "1d", "1/3", "2/3", 0.5], ["Sb", "1f", "2/3", "1/3", 0.5]], "relaxed_in": "r²SCAN+rVV10", "starting_structure": "a calculated one from the Alexandria database"}, "values": {"unscreened_plasma_energy_of_free_electrons_eV": 1.43, "least_unscreened_plasma_energy_over_polarisations_eV": 0.74, "polarisation_of_plasmon_and_onset": "across c", "lowest_plasmon_eV": 10.7, "interband_onset_eV": null, "reflectance_percent": {"450 nm": 37, "550 nm": 50, "633 nm": 51, "650 nm": 50}, "permittivity_at_633_nm": {"ε1": 14, "ε2": 26}, "dip_in_reflectance": {"wavelength_nm": 420, "reflectance_percent": 35}, "interband_ε2": {"0.5 eV": 13, "0.75 eV": 8.7, "1 eV": 5.6, "1.25 eV": 6.0, "1.5 eV": 6.4, "2 eV": 26, "3 eV": 8.2, "5 eV": 6.9}, "colour_CIELAB": {"L*": 75, "a*": -3, "b*": 12, "C*": 13}, "sunlight_absorbed_by_an_opaque_piece_percent": 59, "daylight_through_a_10_nm_film_percent": 26, "width_of_hyperbolic_range_eV": 0.0, "absorption_of_a_small_sphere_in_water_um2_per_um3": {"400 to 700 nm": 14, "700 to 1350 nm": 2.0}, "mean_interband_ε2_from_800_to_2500_nm": 7.4}, "ground_state": {"method": "r²SCAN+rVV10", "program": "dft", "energy_above_hull_meV_per_atom": 19, "magnetic_order": "none"}, "notes_on_the_results": {"notes": ["The free electrons' plasma energy is 1.43 eV (1.7 across c and 0.7 along c). The plasmon is given for light polarised across c, where the crystal conducts best. That polarisation's ε₁ first rises through zero at 0.28 eV, but with an ε₂ of 30 that is too damped to count as a plasmon. The lowest zero that is sharp, or has little loss, is the plasmon at 10.70 eV. By axis, the lowest plasmons are: none under 8 eV (a zero at 0.28 eV is too damped) across c and 7.44 eV (a zero at 0.23 eV is too damped) along c.", "Up to 8 eV, the mean ε₂ of the transitions between bands has local peaks of 26 at 2.0 eV and 11 at 3.6 eV. For light polarised across c, the ε₂ of the transitions between bands is already over 1 at 0.3 eV, the lowest energy that is looked at, so no onset is given. A clear window, in which it stays under 1 just above the plasmon, is looked for only where the plasmon lies under 5 eV.", "At 633 nm, by axis, ε is 16 + 35i across c and 11 + 8.4i along c. Depending on the polarisation, it reflects 58% across c and 36% along c, a contrast of 23 points by the unrounded values.", "The absorption of a small sphere of it in water has no strong, clear peak between 0.5 and 5 eV, but rises to 69 μm² per μm³ by 5 eV. The sphere's plasmon needs ε₁ near −3.5 and a small ε₂.", "From 3.71 eV to 5.07 eV, ε₁ is negative for one polarisation and positive for another, and that is the widest of several such stretches. But to count as hyperbolic it has to be larger in size than ε₂ in both, and no such range is 0.05 eV wide. Within that stretch it comes nearest at 4.32 eV, where ε is −2.1 + 8.0i across c and 5.7 + 9.8i along c.", "The remaining notes are on the crystal's structure and ground state.", "The crystal lies 19 meV per atom above another structure of this formula, a measured one (COD 2200818) in space group P6_3/mmc."]}, "run_times": {"this_property": ["r²SCAN+rVV10 single point with independent-particle optics (3 atoms, 9×9×9 k-mesh, 54 bands, k·p interpolation between the k-points): 32 s on 4 vCPUs (AMD EPYC)."]}}